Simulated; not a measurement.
{"formula": "Y2H2S", "space_group": "P-3m1", "property": "electric field gradients and quadrupole couplings", "method": {"name": "r²SCAN", "program": "dft", "known_error": "In our tests on 74 crystals, 83 quadrupole couplings of various elements lay typically 10% from the measured ones, and within 25% four times in five, though small ones can be far off."}, "notes": ["The gradients are for atoms at rest. Vzz is the tensor's principal value of largest size. A coupling is the size of eQVzz/h, for the isotope's tabulated quadrupole moment Q (Stone, IAEA, INDC(NDS)-0833, 2021).", "Our tests had no ²H."], "caution": "Some of these results are doubtful; see the notes after them.", "structure": {"cell": {"a": 3.779, "c": 6.258}, "sites": [["Y", "2d", "1/3", "2/3", 0.2749], ["H", "2d", "1/3", "2/3", 0.628], ["S", "1a", 0, 0, 0]], "relaxed_in": "r²SCAN", "starting_structure": "a guess, made by putting other elements into another crystal's structure, and relaxing or resizing it with learned potentials"}, "values": {"sites": {"Y": {"Vzz_1e21_V_per_m2": -0.45, "asymmetry": 0.0}, "H": {"Vzz_1e21_V_per_m2": 0.06, "asymmetry": 0.0, "isotope": "2H", "quadrupole_coupling_size_MHz": 0.0044, "highest_NQR_line_MHz": 0.0033}, "S": {"Vzz_1e21_V_per_m2": 0.24, "asymmetry": 0.0, "Vzz_axis": "along c", "isotope": "33S", "quadrupole_coupling_size_MHz": 0.403, "highest_NQR_line_MHz": 0.201}}}, "ground_state": {"method": "r²SCAN", "program": "dft", "energy_above_hull_meV_per_atom": 0, "magnetic_order": "none"}, "notes_on_the_results": {"notes": ["By Löwdin's projections, S's p orbital along the axis of Vzz holds 1.57 electrons, and the two across it 1.59 each on average. These counts move charge from anions to cations, so they compare only between sites with like neighbours, and to about 0.03 electron. In our tests an imbalance of under 0.2 electron followed the gradient poorly.", "At Y and H, a coarser mesh of k-points may change the gradient by up to a quarter, or by 0.04 × 10²¹ V/m² where it is small."]}, "run_times": {"this_property": ["r²SCAN single point with electric field gradients (5 atoms, 6,292 k-points): 15 s on 16 vCPUs (Intel Xeon).", "r²SCAN single point with electric field gradients (5 atoms, 2,890 k-points): 5 s on 4 vCPUs (AMD EPYC).", "r²SCAN single point (5 atoms, 1,352 k-points): 4 s on 4 vCPUs (AMD EPYC).", "Together these used 4.6 vCPU-minutes."]}}